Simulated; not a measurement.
{"material": "amorphous SiO₂/largely crystalline HfO₂ with an oxide layer of 75% Ba and 25% Ti", "family": "dipole layers between amorphous silica and largely crystalline hafnia", "design": {"dopant": "Ba", "codopant": "Ti", "share": 25}, "added_cations_1e14_per_cm2": {"Ba": 5.44, "Ti": 1.81}, "method": "Learned potentials made this structure. NEP89 quenched the two films, and PET-MAD relaxed them, and then, with every mass set to 25 u, melted the middle of the stack at 5000 K, held it at 3200 K for 4.5 ps, cooled it to 1400 K in 9 ps and then to 100 K, and relaxed it. r²SCAN at 500 eV (PAW, Γ point, dipole correction) then relaxed it for up to 12 steps, towards 0.12 eV/Å. Atoms tagged 0 stayed where the potentials put them, and those tagged 2 moved as one body. The undoped stacks' and crystalline oxides' values were calculated beforehand in the DFT code, with the same PAW files. A threshold shift is the vacuum step of a blank, which is the same stack with a layer of HfO₂, less this stack's.", "check_against_measurements": "This method missed its check: for six elements, differences between mean shifts were 0.32 V off, where 0.25 was allowed and predicting no change gives 0.44. That supports a large change's direction, and not its size. The other quantities are unchecked. No measured shift was compared for Ba. Measured with Ti alone, in other stacks: about +0.25 V for 1 nm of its oxide (Maeng et al., Applied Physics Letters 96, 082905, 2010).", "limits": "There is no silicon channel, gate metal or fixed charge, and the layer was put at the interface by hand. The potentials have no explicit long-range electrostatics. PET-MAD's energies favour large dipoles more than r²SCAN's do, so it probably exaggerates differences between layers. The slab's free faces can set its gap. The melt's height is fixed by an assumed volume for each oxide, which the added thickness mostly repeats.", "note": "This is one small glass. Its step scatters from glass to glass by 0.6 to 1.2 V, depending on the layer, so only the mean of many is a prediction. A state's shares are as the DFT code divides it among the atoms, and another division would give other shares.", "zero_of_the_shifts": "The blank only adds HfO₂ to HfO₂, which should shift nothing, yet its vacuum step lies 0.26 ± 0.05 V from that of the stack with no layer, for an unknown cause. So the zero of these shifts is unsure by about that much, and those from the blank were mostly more negative than the measured ones.", "threshold_shift_of_all_cells_V": {"mean": -1.033, "standard_error": 0.081, "cells": 127, "mean_from_the_stack_with_no_layer": -0.768}, "r2SCAN": {"vacuum_step_hafnia_less_silica_eV": -0.276, "slab_gap_eV": 3.314, "highest_filled_state_shares": {"Si": 0.0, "O": 0.93, "Hf": 0.03, "Ti": 0.0, "Ba": 0.03}, "lowest_empty_state_shares": {"Si": 0.0, "O": 0.22, "Hf": 0.06, "Ti": 0.72, "Ba": 0.0}, "threshold_shift_V": -1.503, "largest_force_left_eV_per_angstrom": 0.172, "dopants": {"Ba": {"effective_coordination_number": 6.29, "oxygen_bond_angstrom": 2.779, "share_of_its_oxygens_on_Si": 0.58, "share_of_its_oxygens_on_Hf": 0.48}, "Ti": {"effective_coordination_number": 5.06, "oxygen_bond_angstrom": 1.917, "share_of_its_oxygens_on_Si": 0.18, "share_of_its_oxygens_on_Hf": 0.82}}, "Si_O_Si_bridges": 45, "oxygens_on_one_Si": 7, "O_O_bonds": 0}, "structure_from_the_learned_potentials": {"cell_angstrom": [10.5, 10.5, 29.0], "elements": "Si O O Si O O O O O O O O O O Si O O O O Si O Si O Si O O O Si O O Si O Si Si O O O O O Si O O Si Si Si Si Si O O O O O O Si Si O O O Si Si Si Si O O O O O O Si Si O O O O O Hf O O Hf Hf O O O Hf Hf O Hf O Hf O O Hf O O O O O O O O O O Hf Hf O Hf O Hf Hf Hf O O Hf O O O O O O O O Hf O O O O O O Hf O O Hf O Hf Hf O Hf O Hf Hf Hf O O O Ti O O O O Ba Ba Ba O O Ti O Ba Ba O O O Ba", "tags": "011000001100101101111111010100100110011011101011111001101100001100000110122221121212221222111222221221211121111121112211121121211222111122212122111111111111111111", "positions_angstrom": [[5.218, 5.362, 7.955], [1.107, 6.152, 11.726], [0.376, 4.093, 9.609], [4.324, 3.213, 6.066], [1.137, 1.319, 5.882], [6.629, 0.207, 6.084], [0.399, 10.289, 8.036], [4.559, 6.758, 7.396], [1.572, 5.603, 8.28], [1.661, 1.41, 11.983], [2.836, 3.386, 5.424], [2.194, 7.564, 6.612], [0.709, 8.331, 10.101], [7.838, 1.337, 8.202], [1.916, 4.059, 8.928], [9.694, 6.321, 9.922], [4.456, 1.588, 6.195], [8.965, 9.558, 9.402], [4.708, 6.469, 11.458], [8.083, 0.904, 12.314], [5.422, 5.178, 9.538], [4.37, 9.82, 9.434], [3.42, 0.217, 10.399], [5.431, 2.59, 12.762], [0.028, 6.51, 5.464], [8.178, 9.927, 12.988], [10.154, 7.907, 7.617], [0.055, 7.166, 11.065], [5.563, 3.87, 5.19], [4.366, 4.037, 7.489], [0.59, 2.051, 13.03], [4.326, 9.26, 6.243], [7.028, 4.199, 5.892], [0.016, 5.47, 8.778], [9.696, 7.863, 12.244], [3.38, 8.829, 8.608], [7.637, 2.713, 6.1], [5.308, 8.899, 10.393], [8.103, 7.623, 14.336], [1.472, 2.885, 6.16], [3.238, 4.705, 12.347], [7.158, 7.66, 11.757], [5.523, 7.862, 11.654], [0.607, 7.782, 6.294], [1.738, 5.064, 12.848], [0.201, 0.11, 6.415], [8.182, 8.248, 12.887], [5.463, 3.749, 11.602], [9.49, 1.679, 12.692], [5.133, 3.1, 14.268], [2.915, 9.835, 13.002], [1.792, 2.91, 7.752], [9.182, 0.542, 6.103], [4.334, 4.894, 10.985], [8.671, 0.677, 9.496], [9.522, 5.233, 7.513], [7.598, 0.786, 10.77], [4.351, 1.436, 12.449], [10.381, 8.952, 8.849], [7.81, 1.194, 6.6], [5.103, 0.162, 6.636], [3.623, 8.076, 7.182], [3.146, 4.192, 9.944], [9.72, 1.778, 9.835], [5.194, 0.178, 8.244], [0.514, 9.245, 5.579], [6.644, 5.122, 7.187], [0.252, 3.848, 5.687], [9.777, 5.136, 5.926], [3.053, 0.563, 11.955], [0.766, 3.692, 12.944], [8.309, 4.967, 5.204], [10.476, 1.93, 19.936], [5.323, 8.557, 21.985], [5.325, 5.838, 21.801], [1.827, 7.092, 23.383], [1.826, 5.839, 21.801], [5.113, 4.387, 18.277], [8.751, 6.08, 19.759], [5.321, 1.837, 23.374], [7.08, 10.01, 20.192], [3.572, 0.544, 23.739], [3.43, 9.914, 20.027], [7.072, 9.675, 22.271], [0.074, 4.43, 22.288], [1.821, 3.312, 21.992], [1.846, 1.693, 16.375], [7.07, 2.984, 23.808], [8.82, 1.837, 23.377], [8.823, 3.315, 21.996], [9.049, 4.95, 18.135], [3.747, 8.55, 18.335], [7.092, 4.68, 20.064], [7.072, 8.239, 23.805], [1.817, 0.588, 21.788], [8.827, 5.843, 21.807], [8.82, 0.59, 21.788], [1.825, 8.559, 21.984], [0.135, 4.767, 20.195], [0.071, 2.984, 23.81], [5.322, 0.586, 21.787], [3.663, 7.211, 19.913], [3.573, 4.427, 22.281], [1.74, 0.801, 19.709], [7.136, 7.131, 19.334], [5.4, 0.616, 19.669], [3.575, 8.24, 23.804], [1.789, 6.23, 19.656], [7.158, 3.712, 18.008], [0.062, 3.468, 18.527], [0.815, 1.41, 14.514], [3.495, 4.701, 20.18], [5.324, 7.091, 23.384], [1.423, 0.019, 17.656], [3.306, 0.57, 15.402], [7.061, 4.885, 16.414], [7.07, 0.542, 23.744], [3.577, 5.796, 23.756], [8.829, 2.424, 18.134], [3.765, 8.338, 15.566], [1.841, 2.379, 18.402], [3.574, 9.675, 22.267], [5.16, 8.492, 13.095], [5.087, 10.072, 17.973], [7.074, 5.796, 23.761], [5.819, 10.461, 15.044], [8.824, 8.562, 21.993], [0.246, 9.899, 20.096], [8.627, 0.903, 19.621], [5.324, 3.311, 21.989], [0.081, 5.796, 23.764], [1.82, 1.837, 23.376], [5.001, 7.101, 17.795], [5.381, 6.032, 19.574], [5.004, 1.705, 15.726], [9.978, 8.063, 16.535], [0.075, 9.677, 22.269], [0.069, 0.542, 23.744], [8.826, 7.094, 23.389], [0.11, 8.878, 18.198], [7.073, 4.429, 22.286], [3.841, 2.017, 19.636], [3.571, 2.985, 23.805], [0.078, 8.24, 23.803], [4.319, 9.545, 14.404], [0.294, 3.026, 16.492], [6.839, 1.97, 19.506], [6.953, 1.93, 12.913], [6.541, 2.156, 16.817], [1.198, 8.366, 14.56], [4.514, 5.504, 15.626], [8.79, 1.227, 15.844], [1.662, 5.824, 14.263], [3.536, 2.874, 16.658], [3.431, 3.555, 18.692], [1.908, 4.863, 18.215], [8.052, 3.679, 9.988], [9.417, 5.599, 15.592], [1.912, 7.807, 18.117], [8.93, 10.159, 18.05], [10.377, 7.265, 19.491], [7.079, 8.476, 16.886]]}, "structure_after_r2SCAN": {"cell_angstrom": [10.5, 10.5, 29.0], "elements": "Si O O Si O O O O O O O O O O Si O O O O Si O Si O Si O O O Si O O Si O Si Si O O O O O Si O O Si Si Si Si Si O O O O O O Si Si O O O Si Si Si Si O O O O O O Si Si O O O O O Hf O O Hf Hf O O O Hf Hf O Hf O Hf O O Hf O O O O O O O O O O Hf Hf O Hf O Hf Hf Hf O O Hf O O O O O O O O Hf O O O O O O Hf O O Hf O Hf Hf O Hf O Hf Hf Hf O O O Ti O O O O Ba Ba Ba O O Ti O Ba Ba O O O Ba", "tags": "011000001100101101111111010100100110011011101011111001101100001100000110122221121212221222111222221221211121111121112211121121211222111122212122111111111111111111", "positions_angstrom": [[5.218, 5.362, 7.955], [1.14, 6.249, 11.622], [0.353, 4.082, 9.608], [4.324, 3.213, 6.066], [1.137, 1.319, 5.882], [6.629, 0.207, 6.084], [0.399, 10.289, 8.036], [4.559, 6.758, 7.396], [1.551, 5.599, 8.283], [1.647, 1.691, 11.789], [2.836, 3.386, 5.424], [2.194, 7.564, 6.612], [0.688, 8.38, 10.118], [7.838, 1.337, 8.202], [1.899, 4.06, 8.931], [9.671, 6.343, 9.895], [4.456, 1.588, 6.195], [8.936, 9.523, 9.358], [4.663, 6.553, 11.383], [8.082, 0.993, 12.189], [5.419, 5.207, 9.527], [4.287, 9.91, 9.406], [3.299, 0.425, 10.187], [5.431, 2.667, 12.696], [0.028, 6.51, 5.464], [8.257, 10.033, 12.88], [10.154, 7.907, 7.617], [0.012, 7.202, 11.037], [5.563, 3.87, 5.19], [4.366, 4.037, 7.489], [0.532, 2.263, 12.818], [4.326, 9.26, 6.243], [7.028, 4.199, 5.892], [0.0, 5.466, 8.785], [9.597, 7.825, 12.216], [3.38, 8.829, 8.608], [7.637, 2.713, 6.1], [5.142, 9.08, 10.487], [7.852, 7.756, 14.213], [1.472, 2.885, 6.16], [3.234, 4.778, 12.31], [7.042, 7.849, 11.662], [5.398, 7.973, 11.661], [0.607, 7.782, 6.294], [1.742, 5.209, 12.78], [0.201, 0.11, 6.415], [8.095, 8.365, 12.784], [5.478, 3.856, 11.564], [9.439, 1.888, 12.47], [5.192, 3.175, 14.184], [2.83, 10.025, 12.74], [1.792, 2.91, 7.752], [9.182, 0.542, 6.103], [4.327, 4.956, 10.952], [8.671, 0.644, 9.457], [9.522, 5.233, 7.513], [7.556, 0.798, 10.674], [4.356, 1.546, 12.252], [10.381, 8.952, 8.849], [7.81, 1.194, 6.6], [5.103, 0.162, 6.636], [3.623, 8.076, 7.182], [3.143, 4.209, 9.922], [9.765, 1.695, 9.797], [5.194, 0.178, 8.244], [0.514, 9.245, 5.579], [6.644, 5.122, 7.187], [0.252, 3.848, 5.687], [9.777, 5.136, 5.926], [2.995, 0.785, 11.749], [0.691, 3.902, 12.814], [8.309, 4.967, 5.204], [10.469, 2.512, 19.549], [5.281, 9.156, 21.537], [5.282, 6.437, 21.352], [1.784, 7.691, 22.934], [1.783, 6.438, 21.352], [5.093, 5.006, 17.805], [8.725, 6.664, 19.328], [5.279, 2.436, 22.926], [7.015, 10.575, 19.691], [3.529, 1.143, 23.29], [3.426, 10.516, 19.572], [7.03, 10.274, 21.823], [0.031, 5.029, 21.84], [1.778, 3.911, 21.544], [1.788, 2.161, 16.015], [7.028, 3.583, 23.36], [8.778, 2.436, 22.928], [8.781, 3.914, 21.547], [8.989, 5.492, 17.733], [3.678, 9.129, 17.773], [7.04, 5.296, 19.639], [7.03, 8.838, 23.356], [1.774, 1.187, 21.339], [8.785, 6.442, 21.358], [8.778, 1.189, 21.339], [1.783, 9.158, 21.536], [0.1, 5.353, 19.756], [0.029, 3.582, 23.361], [5.279, 1.185, 21.338], [3.618, 7.812, 19.41], [3.531, 5.026, 21.832], [1.729, 1.345, 19.292], [7.131, 7.721, 18.888], [5.402, 1.27, 19.24], [3.532, 8.839, 23.355], [1.772, 6.805, 19.207], [7.129, 4.196, 17.729], [0.046, 4.023, 18.152], [0.682, 1.624, 14.292], [3.46, 5.312, 19.721], [5.282, 7.69, 22.935], [1.437, 0.52, 17.291], [3.199, 0.987, 15.024], [7.167, 4.926, 15.877], [7.028, 1.141, 23.295], [3.534, 6.394, 23.307], [8.81, 2.979, 17.781], [3.59, 8.923, 15.523], [1.81, 2.928, 18.017], [3.532, 10.274, 21.819], [4.981, 8.498, 13.129], [4.861, 10.858, 17.425], [7.032, 6.395, 23.313], [5.744, 10.774, 14.73], [8.782, 9.16, 21.545], [0.169, 10.495, 19.667], [8.639, 1.458, 19.219], [5.281, 3.91, 21.541], [0.039, 6.395, 23.316], [1.778, 2.436, 22.927], [5.039, 7.728, 17.356], [5.34, 6.655, 19.117], [4.928, 1.848, 15.774], [9.875, 8.532, 16.199], [0.033, 10.276, 21.821], [0.026, 1.141, 23.296], [8.784, 7.693, 22.941], [0.055, 9.432, 17.806], [7.031, 5.028, 21.838], [3.854, 2.654, 19.22], [3.529, 3.584, 23.356], [0.036, 8.839, 23.354], [4.207, 9.913, 14.187], [0.249, 3.518, 16.094], [6.885, 2.6, 19.323], [6.963, 2.028, 12.763], [6.438, 2.472, 16.807], [1.205, 8.612, 14.408], [4.776, 5.738, 15.142], [8.656, 1.976, 15.46], [1.682, 6.02, 14.15], [3.51, 3.3, 16.314], [3.39, 4.138, 18.238], [1.854, 5.404, 17.779], [8.008, 3.637, 9.977], [9.434, 5.925, 15.243], [1.844, 8.339, 17.667], [8.936, 10.759, 17.592], [10.345, 7.855, 19.109], [7.153, 9.046, 16.504]]}, "run_times": ["melt and quench of 2 cells with the learned potential PET-MAD, 64 runs (162 atoms): 2,388 to 5,431 s each on 4 vCPUs (AMD EPYC, Intel Xeon).", "r²SCAN relaxation, 127 runs (162 atoms): 102 to 823 s each on 16 vCPUs (AMD EPYC, Intel Xeon).", "HSE06 single point, 4 runs (162 atoms): 502 to 1,070 s each on 16 vCPUs (AMD EPYC, Intel Xeon)."]}